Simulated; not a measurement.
{"film": "amorphous sp²-bonded BN", "guest": "Ba", "charge": "0", "method": "Plane-wave PAW DFT in our DFT code, at Γ, in fixed periodic cells with one added atom of the guest. Many starts were proposed by a learned potential, and r²SCAN found every structure here, with a cutoff of 330 eV, coarse grids and a held total spin. Energies are single points at those structures, with a free spin and the program's search for lower electronic states, in r²SCAN, r²SCAN+rVV10 and PBEsol at 570 eV, and in HSE06 and DD-PBE0 at 510 eV. (The cutoffs are smooth, and the program's warnings quote their upper ends, 10% higher.) Another method may prefer another site, spin or path than r²SCAN's. DD-PBE0 is PBE0 with 1/ε∞ of exact exchange, here 0.27. A full shell with a wide gap was tested for a magnetic state only in r²SCAN. There is no spin–orbit coupling, and no thermal or zero-point term. A cell's highest filled and lowest empty Kohn–Sham levels are given where they lie at the guest, shifted for its images, which can put them outside the gap.", "cells": "The film is modelled by 5 periodic cells, with no surface, which were chosen from 12 for a low energy and a wide gap. Each was built from chosen groups, with no dangling bond, by Wooten, Winer and Weaire's bond switching on our own rough springs, at a chosen 2.1 g/cm³, so its chemistry is assumed, and a deposited film has more defects. The learned potential PET-MAD-S 1.6 then relaxed each, with or without a brief anneal, and kept whichever of 20 or more local disturbances lowered it, and r²SCAN+rVV10 relaxed it to zero stress. This record uses 3 of them.", "check_against_measurements": "This film and charge haven't been checked. In the method's main check, which it missed, singly charged ions' barriers in SiO₂ and As₂Se₃ were about a quarter too low. Six looser comparisons were from 56% too low to 31% too high, and four disputed or doubtful measurements were missed by factors of 2 to 9.", "known_errors": "Cells' barriers scatter by a median 21% of their mean. A missed chain leaves a barrier too high, and a missed site too low. Searched twice as hard from another seed, 11 barriers under 2.8 eV moved by a mean of 7% (37% at worst). Higher ones are usually too high: 11 moved by a mean of 12% (39% at worst), mostly downwards. The RPA, at r²SCAN's structures, differed from 113 full shells' barriers by a mean of 4%, and VASP's r²SCAN from 14 barriers by 1%. In cells four times as large, 9 barriers at charge +1 moved by a mean of 1.4%, and 3 other saddles weren't found again. Real films have rarer and deeper traps, and other defects, than a few small cells do.", "film_alone": {"atoms_in_a_cell": {"B": 66, "N": 66}, "density_g_per_cm3": 2.14, "r²SCAN_permittivity_at_Γ_as_a_median_of_three_cells": {"static": 5.74, "optical": 3.69}, "gap_at_Γ_eV": {"r²SCAN": 2.53, "r²SCAN+rVV10": 2.5, "PBEsol": 1.99, "HSE06": 3.39, "DD-PBE0": 4.33}, "flaws_summed_over_these_cells": {"B with 4 bonds": 2}}, "definitions": "A cell's barrier is the highest top on the lowest chain of hops found that takes the guest from its lowest site to a site at least 10 Å away, and counts from the lowest site. The search, in r²SCAN, pulled the guest from the low sites in many directions, ran elastic bands between some of them, converged the saddles that mattered, and relaxed to both sides of each. The other methods were run only at the first site and r²SCAN's one or two highest tops, so they can miss their own highest. It's that atom's own barrier, with no field and no other defect. The charge is the whole cell's, and the barrier has no correction for its images. The film's strain energy is that of its atoms as they stand, with the guest taken away, over the untouched film. Its lasting change compares the last site with the first, each emptied and relaxed. Two of the film's atoms count as bonded up to 0.33 Å over their covalent radii's sum, unless both are Si, Ge, B or P and they share two or more N, O or C neighbours. A bond is listed as broken or made only if their distance also changes by over 0.5 Å, and a metal's contacts with metals, Si or Ge aren't listed.", "this_charge's_mean_energy_over_the_stablest_at_mid-gap_eV": {"r²SCAN": 0.0, "HSE06": 0.0}, "methods_spread_percent_of_r²SCAN's": 14, "methods_agree_on_the_cells'_order": false, "rates": {"about": "log₁₀ of the rate a second of such a move, from each method's mean barrier, with an assumed prefactor of 10¹³ a second, no field, and the film and the charge unchanged. An error of 0.2 eV is 1.5 powers of ten at 400 °C.", "100 °C": {"r²SCAN": -41.6, "r²SCAN+rVV10": -41.8, "PBEsol": -34.1, "HSE06": -39.3, "DD-PBE0": -39.4, "r²SCAN's_slowest_and_fastest_cells": [-44.7, -39.3]}, "400 °C": {"r²SCAN": -17.2, "r²SCAN+rVV10": -17.4, "PBEsol": -13.1, "HSE06": -16.0, "DD-PBE0": -16.0, "r²SCAN's_slowest_and_fastest_cells": [-19.0, -16.0]}}, "by_cell": {"cell 1": {"search": "5 paths that a learned potential proposed, 406 pulls (105 of them drawing together atoms of the film that had lost a bond) and 12 bands met 173 sites and 25 converged saddles, in 31,822 force calls, of which the last 5,879 gained little or nothing.", "r²SCAN": {"lowest_site": {"film's_bonds_changed": {"broken": {"B–N": 9}, "made": {"B–N": 14, "B–B": 1}}, "neighbours_Å": "B 2.99, N 3.01, N 3.03, N 3.10, B 3.13, N 3.14, B 3.17, N 3.34", "guest's_Bader_charge_e": 1.64, "cell's_moment_μB": 0, "film's_strain_energy_eV": 0.69, "atoms_within_3.6_Å_of_the_guest_xyz": "B 1.31 -0.41 -2.66; N 3.00 -0.19 0.08; N 1.76 -2.34 0.79; N -3.07 -0.42 0.00; B -2.70 -0.73 -1.42; N 0.34 -1.30 2.84; B -2.97 1.01 0.46; B 0.97 -2.28 1.99; N 0.14 0.17 -3.17; N 1.38 -1.86 -2.21; B 2.81 -1.62 -0.02; N -1.96 -1.83 -1.94; N -0.54 0.92 3.17; N 2.33 0.55 -2.34; N -2.50 1.41 1.79; B 3.16 0.62 -1.17"}, "highest_top": {"distance_from_the_lowest_site_Å": 12.4, "film's_bonds_changed_since_then": "none", "neighbours_Å": "B 2.61, B 2.65, N 2.68, N 2.76, N 2.93, N 3.02", "guest's_Bader_charge_e": 1.52, "cell's_moment_μB": 0, "film's_strain_energy_eV": 2.78, "atoms_within_3.6_Å_of_the_guest_xyz": "B 2.51 -0.39 -0.58; B -2.52 0.14 0.80; N -2.09 -1.14 1.24; N -1.99 1.34 1.35; N 2.20 0.69 -1.55; N 2.11 -1.75 -0.74; N 2.75 -0.02 0.76; B -1.80 -2.20 0.27; N 1.82 2.25 0.45; B 1.90 2.07 -1.03; N 0.21 1.87 2.36; N -3.01 0.24 -0.53; B -1.17 1.55 2.54; B 2.79 1.36 1.11; B 1.92 -2.74 0.38; B 1.64 -2.13 -2.06; B 0.92 2.92 1.47; N -2.54 -2.12 -0.95; B 1.82 0.20 -2.93; N -0.95 -3.30 0.61; N 1.29 -1.15 -3.03; B 2.86 -0.96 1.85"}, "hops": [{"top_eV": 3.18, "neighbours_at_the_top_Å": "N 2.60, N 2.71, N 2.75, B 2.78, B 2.86, N 2.98", "next_site_eV": 2.34, "neighbours_there_Å": "N 2.61, B 2.70, N 2.70, N 2.74, N 2.89, N 2.90, N 3.05", "guest_moves_Å": 9.2, "film's_largest_move_Å": 0.8, "lesser_sites_passed": 3}, {"top_eV": 2.57, "top_is": "the highest point of a pull or a band, as no saddle converged", "neighbours_at_the_top_Å": "N 2.61, N 2.67, B 2.69, N 2.75, N 2.87, N 2.91, N 3.03", "next_site_eV": 2.11, "neighbours_there_Å": "N 2.55, N 2.66, B 2.67, N 2.75, N 2.81, N 2.84, N 2.84", "guest_moves_Å": 0.3, "film's_largest_move_Å": 0.7}, {"top_eV": 3.87, "neighbours_at_the_top_Å": "B 2.61, B 2.65, N 2.68, N 2.76, N 2.93, N 3.02", "next_site_eV": 1.03, "neighbours_there_Å": "N 2.88, B 2.98, N 3.02, N 3.05, B 3.07, B 3.48", "guest_moves_Å": 6.6, "film's_largest_move_Å": 0.7}], "film's_bonds_changed_at_the_end": "none"}}, "cell 2": {"search": "10 paths that a learned potential proposed, 265 pulls (3 of them drawing together atoms of the film that had lost a bond) and 7 bands met 49 sites and 31 converged saddles, in 13,313 force calls, of which the last 7,217 gained little or nothing.", "r²SCAN": {"lowest_site": {"film's_bonds_changed": {"broken": {"B–N": 2}, "made": {"B–N": 2, "B–B": 1}}, "neighbours_Å": "N 2.73, B 2.77, N 2.95, N 2.99, B 3.04, N 3.18, N 3.18", "guest's_Bader_charge_e": 1.58, "cell's_moment_μB": 0, "film's_strain_energy_eV": 1.17, "atoms_within_3.6_Å_of_the_guest_xyz": "N -0.34 -2.51 1.02; B -1.32 0.97 2.23; N -1.03 2.19 1.65; N -1.07 0.06 -2.75; N 1.02 -1.24 -2.52; N -2.41 0.02 1.78; B 0.35 -0.04 -3.02; N -0.42 0.32 3.12; N -1.31 2.76 -0.88; N 1.44 2.56 1.22; B -1.90 -1.11 -2.54; B 2.18 1.60 2.01; B 0.16 -2.45 -2.45; B -2.32 -1.37 2.24; N 1.86 -2.97 0.11; B 1.99 2.92 -0.12; B -1.42 3.20 0.59; B 2.48 -1.21 -2.24; B 0.81 -3.29 1.09"}, "highest_top": {"distance_from_the_lowest_site_Å": 6.4, "film's_bonds_changed_since_then": {"made": {"B–N": 1}}, "neighbours_Å": "N 2.54, N 2.59, N 2.73, B 2.75, N 2.78, N 2.83", "guest's_Bader_charge_e": 1.48, "cell's_moment_μB": 0, "film's_strain_energy_eV": 1.69, "atoms_within_3.6_Å_of_the_guest_xyz": "N 1.72 -0.65 1.76; N 1.41 -0.63 -2.08; N 0.47 1.54 2.20; B -1.69 0.66 -2.07; N -2.73 0.01 0.53; N -2.14 -0.69 -1.71; B 1.80 0.78 2.07; B 1.73 -1.92 -1.42; B -2.27 -0.43 1.84; B -2.65 1.36 0.15; B -2.85 -0.96 -0.50; B 2.28 0.54 -1.94; N -2.24 1.69 -1.22; N -0.50 0.73 -2.94; B 0.87 -1.39 2.60; B -0.43 0.66 2.98; B 0.44 -0.41 -3.10; N -1.93 -1.80 1.89; N 2.69 -1.84 -0.42; B 2.79 -1.57 1.05; N -1.86 0.57 2.78; B 0.45 3.05 1.78; B 0.44 1.87 -3.02"}, "hops": [{"top_eV": 3.09, "neighbours_at_the_top_Å": "N 2.43, B 2.62, N 2.65, N 2.67, N 2.69, B 2.81, N 2.93, N 3.27, B 3.33", "next_site_eV": 2.57, "neighbours_there_Å": "N 2.66, N 2.67, B 2.72, N 2.79, N 2.87, B 2.90, N 2.93, N 2.97, N 3.09", "guest_moves_Å": 5.0, "film's_largest_move_Å": 0.3}, {"top_eV": 2.92, "neighbours_at_the_top_Å": "N 2.66, N 2.66, B 2.72, N 2.78, N 2.88, B 2.90, N 2.93, N 2.98, N 3.08", "next_site_eV": 2.45, "neighbours_there_Å": "N 2.65, N 2.66, B 2.72, N 2.78, N 2.89, B 2.90, N 2.94, N 2.98, N 3.08", "guest_moves_Å": 0.0, "film's_largest_move_Å": 1.0}, {"top_eV": 3.97, "neighbours_at_the_top_Å": "N 2.54, N 2.59, N 2.73, B 2.75, N 2.78, N 2.83", "next_site_eV": 0.56, "neighbours_there_Å": "N 2.73, B 2.74, N 2.85, N 2.87, B 2.89, N 2.91, N 2.92, N 2.96", "guest_moves_Å": 10.3, "film's_largest_move_Å": 0.3, "lesser_sites_passed": 1}], "film's_bonds_changed_at_the_end": {"made": {"B–N": 1}}, "lasting_change_in_the_film_eV": -0.17}}, "cell 3": {"search": "524 pulls (28 of them drawing together atoms of the film that had lost a bond) and 18 bands met 99 sites and 7 converged saddles, in 25,672 force calls, of which the last 7,159 gained little or nothing.", "r²SCAN": {"lowest_site": {"film's_bonds_changed": {"broken": {"B–N": 4}, "made": {"B–B": 1, "B–N": 4}}, "neighbours_Å": "N 2.68, N 2.84, N 2.97, N 2.98, N 3.30, N 3.32", "guest's_Bader_charge_e": 1.62, "cell's_moment_μB": 0, "film's_strain_energy_eV": 1.83, "atoms_within_3.6_Å_of_the_guest_xyz": "N -0.69 -2.47 0.77; N 1.51 -2.05 -1.25; N -2.94 -0.17 0.42; N 2.09 2.08 0.40; B 1.80 2.32 -1.06; B -2.71 0.12 1.87; N -1.52 2.40 -1.67; N -1.94 -0.91 2.54; B 0.42 -2.93 1.61; N 2.37 1.38 -1.97; B -1.04 -3.18 -0.50; N 1.81 -2.60 1.28; B -1.92 -2.26 1.72; B 2.72 -1.42 -1.75; B 1.97 -2.94 -0.13; N -0.70 -2.88 -1.95; B -3.47 0.82 -0.46"}, "highest_top": {"distance_from_the_lowest_site_Å": 4.7, "film's_bonds_changed_since_then": {"made": {"B–N": 1}}, "neighbours_Å": "N 2.51, B 2.62, N 2.64, N 2.73, B 2.76, N 2.94, B 3.09", "guest's_Bader_charge_e": 1.49, "cell's_moment_μB": 0, "film's_strain_energy_eV": 3.69, "atoms_within_3.6_Å_of_the_guest_xyz": "N 1.02 -2.08 -0.97; B -0.20 1.09 2.37; N -1.81 1.83 -0.58; N 0.50 -0.11 2.68; B -0.57 2.46 -1.11; N -1.61 1.04 2.04; B 2.17 -1.30 -1.33; N -1.43 -1.44 2.12; B -0.10 -2.27 -1.90; B 1.14 -2.79 0.29; N 0.34 3.04 -0.17; B 2.68 -1.00 1.18; N -0.41 -1.20 -2.85; B -2.35 1.82 1.00; N 1.86 -2.15 1.35; N 3.05 -0.80 -0.28; N 0.71 2.20 2.19; B -2.61 1.00 -1.54; B -0.38 -1.16 3.11; B -2.17 -0.25 2.60; N -0.16 2.30 -2.52; B 0.24 3.20 1.30; N 2.09 -0.89 -2.70; B 0.83 -0.63 -3.38; N -2.06 0.72 -2.86"}, "hops": [{"top_eV": 4.27, "neighbours_at_the_top_Å": "N 2.51, B 2.62, N 2.64, N 2.73, B 2.76, N 2.94, B 3.09", "next_site_eV": 2.47, "neighbours_there_Å": "N 2.59, N 2.70, B 2.71, N 2.74, B 2.77, B 2.86, N 2.89, B 3.04, N 3.12", "guest_moves_Å": 7.5, "film's_largest_move_Å": 0.3}, {"top_eV": 4.12, "neighbours_at_the_top_Å": "N 2.35, N 2.50, N 2.66, B 2.68, N 2.68, N 2.75, B 2.75, B 2.79, N 2.81, B 3.16", "next_site_eV": 1.48, "neighbours_there_Å": "N 2.50, N 2.71, N 2.72, B 2.74, N 2.75, N 2.91, N 2.95, N 3.13", "guest_moves_Å": 4.1, "film's_largest_move_Å": 0.5}], "film's_bonds_changed_at_the_end": {"made": {"B–N": 1}}, "lasting_change_in_the_film_eV": -0.59}}}, "doubts": ["Some of these results are doubtful; see the notes after them."], "notes_on_the_results": {"doubts": ["At the lowest site in cell 1, the guest binds to or undoes a flaw of the cell's own (B with 4 bonds), which may hold some of the charge, and may be rarer in a real film."]}, "run_times": ["further relaxations at one charge, in r²SCAN at the searches' cutoff, in our DFT code, 3 runs (133 atoms): 52 to 100 s each on one H100.", "a stretch of the search for hops, in r²SCAN at the searches' cutoff, in our DFT code, 6 runs (133 atoms): 221 to 2,115 s each on one H100.", "searches for saddles and their ends with a learned potential, and not DFT, 6 runs (133 atoms): 251 to 456 s each on one shared H100.", "saddles from proposed paths, in r²SCAN at the searches' cutoff, in our DFT code, 2 runs (133 atoms): 208 to 211 s each on one H100.", "single points in r²SCAN, with the search for lower states, in our DFT code, 8 runs (132 to 133 atoms): 102 to 755 s each on 8 vCPUs (AMD EPYC 9755).", "single points in r²SCAN, then r²SCAN+rVV10, then PBEsol, with the search for lower states, in our DFT code, 7 runs (133 atoms): 73 to 122 s each on 8 vCPUs (AMD EPYC 9755).", "single points in HSE06, then DD-PBE0, with the search for lower states, in our DFT code, 7 runs (133 atoms): 13 to 33 s each on one H100.", "relaxations of the film with the guest taken out, in r²SCAN at the searches' cutoff, in our DFT code, 3 runs (132 atoms): 270 to 1,503 s each on 4 vCPUs (AMD EPYC 9755)."]}